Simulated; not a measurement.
{"formula": "Bi4MgO8", "space_group": "P1", "property": "Bader charges", "method": {"name": "r²SCAN, with Bader's analysis of the density", "program": "our DFT code", "known_error": "In our tests on over 100 crystals, our DFT code's and VASP's mean charges of an element differed by 0.01 e in the median, and by about 0.3 e at most, in perchlorates, where our DFT code's match a calculation with all the electrons."}, "notes": ["Sites are numbered by element in the order of the structure's list, and are given only where an element's atoms differ by 0.05 e or more.", "A Bader charge is not an oxidation state: in a salt it's usually smaller, and in an alloy it also counts how the atoms share the space.", "Our own script averages the atoms' charges, and gives any maximum of the density on a bond between two like atoms of a non-metal or metalloid to those atoms.", "The values leave out spin–orbit coupling.", "The remaining notes are on the crystal's structure and ground state.", "The gap in r²SCAN is typically 20 to 30% too narrow, by our tests."], "caution": "The crystal's structure or ground state is in some doubt; see the notes after the results.", "values": {"mean_charges_e": {"Bi": 2.08, "Mg": 1.75, "O": -1.26}, "charges_of_unlike_sites_e": {"Bi1": 2.57, "Bi2": 1.94, "Bi3": 1.92, "Bi4": 1.87, "O1": -1.2, "O2": -1.24, "O3": -1.19, "O4": -1.3, "O5": -1.17, "O6": -1.3, "O7": -1.34, "O8": -1.32}, "mean_basin_volumes_Å3": {"Bi": 17.8, "Mg": 5.4, "O": 15.7}}, "structure": {"cell": {"a": 5.727, "b": 6.18, "c": 6.468, "alpha": 107.2, "beta": 89.02, "gamma": 111.44}, "sites": [["Bi", "1a", 0, 0, 0], ["Bi", "1a", 0.2276, 0.4653, 0.6686], ["Bi", "1a", 0.4481, 0.9224, 0.2748], ["Bi", "1a", 0.7854, 0.5751, 0.418], ["Mg", "1a", 0.6563, 0.3473, 0.9085], ["O", "1a", 0.2316, 0.7715, 0.9631], ["O", "1a", 0.1725, 0.678, 0.4337], ["O", "1a", 0.2148, 0.144, 0.3088], ["O", "1a", 0.2825, 0.2472, 0.8786], ["O", "1a", 0.7888, 0.8629, 0.7025], ["O", "1a", 0.7382, 0.7039, 0.0953], ["O", "1a", 0.8313, 0.3641, 0.6438], ["O", "1a", 0.7713, 0.2083, 0.1083]], "relaxed_in": "r²SCAN", "starting_structure": "a calculated one from the Materials Project"}, "ground_state": {"method": "r²SCAN", "program": "our DFT code", "energy_above_hull_meV_per_atom": 101, "magnetic_order": "none"}, "notes_on_the_results": {"notes": ["The remaining notes are on the crystal's structure and ground state.", "The crystal's relaxation moved far from the starting structure.", "Another structure of this formula, one from the Materials Project in space group P-1, lies 12 meV per atom below the crystal."]}, "run_times": {"this_property": ["Our DFT code, r²SCAN single point with Bader charges (13 atoms, 210 k-points): 22 s on 16 vCPUs (AMD EPYC)."]}}